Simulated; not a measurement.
{"formula": "HgCd2O3", "space_group": "Imm2", "property": "lattice thermal conductivity", "of": {"temperature_K": 600}, "method": {"name": "the phonons' Boltzmann equation by relaxation times, with three-phonon and isotope scattering but none by electrons, and wave-like tunnelling between branches, on forces from r²SCAN", "program": "The DFT code and phono3py 4.13, with our own scripts for the force constants", "known_error": "In our tests near 300 K, some in PBEsol, crystals that were too anharmonic for this method or had imaginary modes came out at 0.3 to 4 times the measured value."}, "notes": ["Hg and Cd are ordered here on sites with like surroundings, over which a real sample may mix them at random. The conductivity is the ordered model's. Scattering by disorder is left out, so the disordered alloy's may be several times lower, above all where it mixes unlike masses.", "In r²SCAN the crystal has no gap, or one of under 0.1 eV. Heat that electrons carry, which is most of a good metal's, is left out, and so is their scattering of phonons. In our test, InAs, InSb and black phosphorus, whose calculated gaps are under 0.1 eV, came within 13% of their measured conductivities. Cu, TiC and θ-TaN came within 15% of the lattice's part in published calculations that have that scattering, but W was 4 times as high. Al was about 2 to 3.5 times as high as published even without it. TiN, HfN, TaC and NbC, which were checked for their high values, were 4 to 9 times as high as published lattice parts.", "The supercells' electrons are smeared by 0.2 eV, which weakens any anomaly that comes from the Fermi surface.", "Wavevectors q are in the reciprocal axes of the conventional cell.", "The values leave out spin–orbit coupling.", "The remaining notes are on the crystal's structure and ground state.", "The ground state's two gaps alone don't show whether spin–orbit coupling has inverted the bands."], "caution": "Some of these results are doubtful; see the notes after them.", "values": {"conductivity_W_per_m_K": null}, "structure": {"cell": {"a": 3.616, "b": 10.871, "c": 5.12}, "sites": [["Hg", "2a", 0, 0, 0], ["Cd", "4d", 0, 0.3329, 0.0072], ["O", "2b", 0, 0.5, 0.7689], ["O", "4d", 0, 0.1714, 0.7496]], "relaxed_in": "r²SCAN", "starting_structure": "a calculated one from the Alexandria database"}, "ground_state": {"method": "r²SCAN", "program": "dft", "energy_above_hull_meV_per_atom": 136, "magnetic_order": "none"}, "notes_on_the_results": {"notes": ["The conductivity isn't settled, since the fitted force constants give imaginary phonons, among them a long sound wave of 7i cm⁻¹ at q = (1/17, 0, 0) (in the Brillouin zone of Imm2), moving the atoms mostly along c, with 47% of its kinetic energy on Hg and 44% on Cd, which may be the fit's error or a real instability.", "With the imaginary modes simply left out, phono3py gives 1.1 W/(m K) at 600 K, as a mean over directions, with principal values from 0.86 to 1.4. That is by relaxation times and tunnelling, and without four-phonon scattering. It may be far off, and counts as no value. In our test in DFT, five real crystals with modes of up to 110i cm⁻¹ came out at 0.3 to 1.9 times their measured conductivities.", "Its harmonic spectrum, by frozen waves, leaves it unsettled whether any mode is imaginary.", "The remaining notes are on the crystal's structure and ground state.", "Another structure of this formula, one from Alexandria in space group R-3m, lies 130 meV per atom below the crystal.", "The ground state's bands, in r²SCAN, touch or overlap only slightly, and that functional can close a real gap."]}, "run_times": {"this_property": ["Drawing of randomly displaced supercells: 1 s on 4 vCPUs (Intel Xeon).", "r²SCAN single point, 200 runs: from 5 s (18 atoms, 63 k-points) to 50 s (30 atoms, 96 k-points) on 16 vCPUs, summing to 50 min.", "r²SCAN single point, 48 runs (18 atoms, 48 k-points): 16 to 29 s each on 4 vCPUs (AMD EPYC), summing to 19 min.", "phono3py, harmonic phonons, after a fit of force constants to given forces (6 atoms, 2,210 q-points): 45 s on 16 vCPUs (AMD EPYC).", "phono3py, phonon Boltzmann transport by relaxation times with three-phonon scattering, after a fit of force constants to given forces (6 atoms, 2,210 q-points): 5.0 min on 16 vCPUs (AMD EPYC).", "Together these used 16 vCPU-hours."]}}